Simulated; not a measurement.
{"series": "Core levels after adsorption of NH2 on the close-packed faces of bare metals", "what_changes": "the metal", "about": "These values are gathered from the members' own records, and the series may have further members that aren't given here. A pair of members is compared in the methods that have both. The methods disagree on it if two put it in opposite orders, each by more than any stated margin, and it's otherwise too close to tell if one is within that margin. Signs are counted likewise. A percentage is null where the mean size is within the margin. Agreement between methods doesn't show that they're right.", "quantities": [{"quantity": "N 1s binding energy from the Fermi level, in eV", "methods_and_checks": ["Plane-wave PAW DFT in VASP 6.6.1, as the difference of total energies with and without a core hole, corrected on a surface for the hole's periodic images. Each functional takes the same structure, which r²SCAN+rVV10 in our DFT code relaxed, mostly from a learned potential's proposal. Each element's binding energies are tied to one measured line, so the functionals' agreement on their size shows little, and it's their changes between members that test them. The runs have a frozen core, and on our test molecules r²SCAN's 2p shifts of Al, Si, P and S were on average 6 to 7% larger than all-electron PySCF's, by up to 0.6 eV, and some metals' were off by as large a share or more. A small shift whose initial- and final-state parts nearly cancel can be off by a larger one. A member with unlike atoms of an element gives the sort that its note names. Unless the quantity names an element, that atom can be of another element from one member to the next, as the one that binds comes first. Outside metals each face has its own zero, its vacuum level, so a change of binding energy between faces includes that of their potentials, and spectra wouldn't show it as it stands. Members can differ in their site and coverage, and their own records have the known errors."], "members": [{"member": "bare Al(111)", "note": "1s of N in NH2, bonded to 2 H, and to 2 Al of the surface; its sort is unchecked against measurements", "r²SCAN": 398.77, "RPBE": 398.71, "PBEsol": 398.8}, {"member": "bare Cu(111)", "note": "1s of N in NH2, bonded to 2 H, and to 2 Cu of the surface", "r²SCAN": 397.51, "RPBE": 397.58, "PBEsol": 397.65}, {"member": "bare Mo(110)", "note": "1s of N in NH2, bonded to 2 H, and to 2 Mo of the surface", "r²SCAN": 397.99, "RPBE": 398.04, "PBEsol": 398.11}, {"member": "bare Ru(0001)", "note": "1s of N in NH2, bonded to 2 H, and to 2 Ru of the surface", "r²SCAN": 397.99, "RPBE": 398.06, "PBEsol": 398.13}, {"member": "bare Rh(111)", "note": "1s of N in NH2, bonded to 2 H, and to 2 Rh of the surface", "r²SCAN": 398.06, "RPBE": 398.14, "PBEsol": 398.2}, {"member": "bare W(110)", "note": "1s of N in NH2, bonded to 2 H, and to 2 W of the surface; its sort is unchecked against measurements", "r²SCAN": 398.18, "RPBE": 398.25, "PBEsol": 398.32}, {"member": "bare Ir(111)", "note": "1s of N in NH2, bonded to 2 H, and to 2 Ir of the surface", "r²SCAN": 398.4, "RPBE": 398.49, "PBEsol": 398.56}], "agreement": {"margin": 0.1, "all methods": {"on_each_member's_sign": {"agree": 7, "disagree": 0}, "on_each_pair's_order": {"agree": 18, "disagree": 0, "too_close_to_tell": 3}}, "RPBE against r²SCAN": {"on_each_member's_sign": {"agree": 7, "disagree": 0}, "on_each_pair's_order": {"agree": 18, "disagree": 0, "too_close_to_tell": 3}, "mean_difference": 0.0529, "mean_absolute_difference_as_percent_of_the_mean_size": 0.0, "mean_absolute_difference_in_changes_between_members_as_percent_of_their_mean_size": 10.6}, "PBEsol against r²SCAN": {"on_each_member's_sign": {"agree": 7, "disagree": 0}, "on_each_pair's_order": {"agree": 18, "disagree": 0, "too_close_to_tell": 3}, "mean_difference": 0.124, "mean_absolute_difference_as_percent_of_the_mean_size": 0.0, "mean_absolute_difference_in_changes_between_members_as_percent_of_their_mean_size": 9.0}}}, {"quantity": "shift from the substrate's own line, of a surface atom that the species has changed, in eV", "methods_and_checks": ["Plane-wave PAW DFT in VASP 6.6.1, as the difference of total energies with and without a core hole, corrected on a surface for the hole's periodic images. Each functional takes the same structure, which r²SCAN+rVV10 in our DFT code relaxed, mostly from a learned potential's proposal. Each element's binding energies are tied to one measured line, so the functionals' agreement on their size shows little, and it's their changes between members that test them. The runs have a frozen core, and on our test molecules r²SCAN's 2p shifts of Al, Si, P and S were on average 6 to 7% larger than all-electron PySCF's, by up to 0.6 eV, and some metals' were off by as large a share or more. A small shift whose initial- and final-state parts nearly cancel can be off by a larger one. A member with unlike atoms of an element gives the sort that its note names. Unless the quantity names an element, that atom can be of another element from one member to the next, as the one that binds comes first. Outside metals each face has its own zero, its vacuum level, so a change of binding energy between faces includes that of their potentials, and spectra wouldn't show it as it stands. Members can differ in their site and coverage, and their own records have the known errors."], "members": [{"member": "bare Al(111)", "note": "2p3/2 of surface Al bonded to 9 Al, and to N of the species; its sort is unchecked against measurements", "r²SCAN": 0.42, "RPBE": 0.42, "PBEsol": 0.42}, {"member": "bare Cu(111)", "note": "2p3/2 of surface Cu bonded to 9 Cu, and to N of the species", "r²SCAN": -0.31, "RPBE": -0.29, "PBEsol": -0.27}, {"member": "bare Mo(110)", "note": "3d5/2 of surface Mo bonded to 10 Mo, and to N of the species", "r²SCAN": -0.07, "RPBE": -0.1, "PBEsol": -0.1}, {"member": "bare Ru(0001)", "note": "3d5/2 of surface Ru bonded to 9 Ru, and to N of the species", "r²SCAN": -0.17, "RPBE": -0.16, "PBEsol": -0.15}, {"member": "bare Rh(111)", "note": "3d5/2 of surface Rh bonded to 9 Rh, and to N of the species", "r²SCAN": -0.06, "RPBE": -0.09, "PBEsol": -0.1}, {"member": "bare W(110)", "note": "4f7/2 of surface W bonded to 10 W, and to N of the species; its sort is unchecked against measurements", "r²SCAN": -0.1, "RPBE": -0.1, "PBEsol": -0.09}, {"member": "bare Ir(111)", "note": "4f7/2 of surface Ir bonded to 9 Ir, and to N of the species", "r²SCAN": -0.16, "RPBE": -0.17, "PBEsol": -0.16}], "agreement": {"margin": 0.1, "all methods": {"on_each_member's_sign": {"agree": 4, "disagree": 0, "too_close_to_tell": 3}, "on_each_pair's_order": {"agree": 11, "disagree": 0, "too_close_to_tell": 10}}, "RPBE against r²SCAN": {"on_each_member's_sign": {"agree": 4, "disagree": 0, "too_close_to_tell": 3}, "on_each_pair's_order": {"agree": 11, "disagree": 0, "too_close_to_tell": 10}, "mean_difference": -0.00571, "mean_absolute_difference_as_percent_of_the_mean_size": 7.8, "mean_absolute_difference_in_changes_between_members_as_percent_of_their_mean_size": 9.6}, "PBEsol against r²SCAN": {"on_each_member's_sign": {"agree": 4, "disagree": 0, "too_close_to_tell": 3}, "on_each_pair's_order": {"agree": 11, "disagree": 0, "too_close_to_tell": 10}, "mean_difference": 0.0, "mean_absolute_difference_as_percent_of_the_mean_size": 10.9, "mean_absolute_difference_in_changes_between_members_as_percent_of_their_mean_size": 14.0}}}]}